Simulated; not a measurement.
{"series": "Ru(PhEt)* → Ru(cyclo[C(CHCH3)CHCHCHCHCH])* + H* (PhEt is ethylbenzene, C8H10), on the clean faces of conductors", "what_changes": "the face", "about": "These values are gathered from the members' own records, and the series may have further members that aren't given here. A pair of members is compared in the methods that have both. The methods disagree on it if two put it in opposite orders, each by more than any stated margin, and it's otherwise too close to tell if one is within that margin. Signs are counted likewise. A percentage is null where the mean size is within the margin. Agreement between methods doesn't show that they're right.", "quantities": [{"quantity": "the reaction's energy, in eV", "methods_and_checks": ["Plane-wave PAW DFT. rev-vdW-DF2 made the structures and vibrations, from starts that learned potentials proposed, and r²SCAN+rVV10, optB88-vdW and RPBE are single points on those structures. optB88-vdW is close kin to rev-vdW-DF2, so their agreement shows little, and RPBE has no dispersion, so it binds large fragments too weakly. A star marks what is adsorbed. Each fragment is alone in its cell on a clean face, where a film that grows is crowded and rough. Energies are electronic, with no zero-point energy unless they say so. Against 9 binding energies of H, O and small molecules on Ru, Rh and Ir, derived from measurements, the mean absolute error was 0.33 eV (29% of the mean size) in rev-vdW-DF2, 0.49 (43%) in r²SCAN+rVV10, 0.33 (29%) in optB88-vdW and 0.29 (25%) in RPBE. In rev-vdW-DF2, all of them were too strong. RPBE's error is mostly that of NH₃ and two alkanes, which it binds too weakly or not at all. In rev-vdW-DF2, 7 differences between them of over 0.2 eV (0.61 on average) were 25% off, and 100% had the right sign. So rev-vdW-DF2 missed our pass mark (0.2 eV and 25%, with differences under 50% off and 85% right in sign). Trends between faces are barely tested. No measured case had a halogen, a precursor or a large ligand, or was on Mo or a compound. In all 26 whole reactions that were checked against tabulated enthalpies (of metal halides, carbonyls and RuO₄), all four methods put the way from the gaseous precursor to the film too far uphill, by a mean 1.6 to 1.9 eV a molecule (47% to 57% of the mean size). Their spread doesn't show this error, and how it's shared among the steps is unknown."], "members": [{"member": "Ru(0001)", "note": "Ru(cyclo[C(CHCH3)CHCHCHCHCH])* has a ring that lies on the slab, and holds its Ru by only one carbon, so it's well on the way to splitting.", "rev-vdW-DF2": -0.55, "r²SCAN+rVV10": -0.71, "optB88-vdW": -0.27, "RPBE": 0.45}, {"member": "Ru(10-11)", "note": "Ru(cyclo[C(CHCH3)CHCHCHCHCH])* has a ring that lies on the slab, and holds its Ru by only one carbon, so it's well on the way to splitting.", "rev-vdW-DF2": -0.84, "r²SCAN+rVV10": -1.0, "optB88-vdW": -0.62, "RPBE": -0.03}], "agreement": {"margin": 0.05, "all methods but RPBE": {"on_each_member's_sign": {"agree": 2, "disagree": 0}, "on_each_pair's_order": {"agree": 1, "disagree": 0}}, "all methods": {"on_each_member's_sign": {"agree": 0, "disagree": 1, "too_close_to_tell": 1}, "on_each_pair's_order": {"agree": 1, "disagree": 0}}, "r²SCAN+rVV10 against rev-vdW-DF2": {"on_each_member's_sign": {"agree": 2, "disagree": 0}, "on_each_pair's_order": {"agree": 1, "disagree": 0}, "mean_difference": -0.16, "mean_absolute_difference_as_percent_of_the_mean_size": 23.0, "mean_absolute_difference_in_changes_between_members_as_percent_of_their_mean_size": 0.0}, "optB88-vdW against rev-vdW-DF2": {"on_each_member's_sign": {"agree": 2, "disagree": 0}, "on_each_pair's_order": {"agree": 1, "disagree": 0}, "mean_difference": 0.25, "mean_absolute_difference_as_percent_of_the_mean_size": 36.0, "mean_absolute_difference_in_changes_between_members_as_percent_of_their_mean_size": 20.7}, "RPBE against rev-vdW-DF2": {"on_each_member's_sign": {"agree": 0, "disagree": 1, "too_close_to_tell": 1}, "on_each_pair's_order": {"agree": 1, "disagree": 0}, "mean_difference": 0.905, "mean_absolute_difference_as_percent_of_the_mean_size": 130.2, "mean_absolute_difference_in_changes_between_members_as_percent_of_their_mean_size": 65.5}}}, {"quantity": "the barrier, as the rise from the reactants to the highest of them, the top and the products, in eV", "methods_and_checks": ["Plane-wave PAW DFT. rev-vdW-DF2 made the structures and vibrations, from starts that learned potentials proposed, and r²SCAN+rVV10, optB88-vdW and RPBE are single points on those structures. optB88-vdW is close kin to rev-vdW-DF2, so their agreement shows little, and RPBE has no dispersion, so it binds large fragments too weakly. A star marks what is adsorbed. Each fragment is alone in its cell on a clean face, where a film that grows is crowded and rough. Energies are electronic, with no zero-point energy unless they say so. Against 15 barriers of small molecules on Ru, Rh, Ir and NiAl, derived from measurements (three are those of functionals that match molecular beams, one of them RPBE), the mean absolute error was 0.41 eV (46% of the mean size) in rev-vdW-DF2, 0.50 (55%) in r²SCAN+rVV10, 0.35 (39%) in optB88-vdW and 0.16 (18%) in RPBE. On average rev-vdW-DF2 put the 7 from the gas 0.56 eV (77%) too low, the 5 splittings on the surface 0.29 eV (31%) too low and the 3 recombinations 0.28 eV (22%) too high. In rev-vdW-DF2, 29 differences between them of over 0.2 eV (0.87 on average) were 58% off, and 86% had the right sign. So rev-vdW-DF2 missed our pass mark (0.2 eV and 25%, with differences under 50% off and 85% right in sign). RPBE met it. Trends between faces are barely tested. No measured case had a halogen, a precursor or a large ligand, or was on Mo or a silicide. In all 26 whole reactions that were checked against tabulated enthalpies (of metal halides, carbonyls and RuO₄), all four methods put the way from the gaseous precursor to the film too far uphill, by a mean 1.6 to 1.9 eV a molecule (47% to 57% of the mean size). Their spread doesn't show this error, and how it's shared among the steps is unknown."], "members": [{"member": "Ru(0001)", "note": "Ru(cyclo[C(CHCH3)CHCHCHCHCH])* has a ring that lies on the slab, and holds its Ru by only one carbon, so it's well on the way to splitting.", "rev-vdW-DF2": 0.78, "r²SCAN+rVV10": 0.77, "optB88-vdW": 0.9, "RPBE": 1.13}, {"member": "Ru(10-11)", "note": "Ru(cyclo[C(CHCH3)CHCHCHCHCH])* has a ring that lies on the slab, and holds its Ru by only one carbon, so it's well on the way to splitting.", "rev-vdW-DF2": 0.55, "r²SCAN+rVV10": 0.56, "optB88-vdW": 0.64, "RPBE": 0.82}], "agreement": {"margin": 0.05, "all methods but RPBE": {"on_each_member's_sign": {"agree": 2, "disagree": 0}, "on_each_pair's_order": {"agree": 1, "disagree": 0}}, "all methods": {"on_each_member's_sign": {"agree": 2, "disagree": 0}, "on_each_pair's_order": {"agree": 1, "disagree": 0}}, "r²SCAN+rVV10 against rev-vdW-DF2": {"on_each_member's_sign": {"agree": 2, "disagree": 0}, "on_each_pair's_order": {"agree": 1, "disagree": 0}, "mean_difference": 0.0, "mean_absolute_difference_as_percent_of_the_mean_size": 1.5, "mean_absolute_difference_in_changes_between_members_as_percent_of_their_mean_size": 8.7}, "optB88-vdW against rev-vdW-DF2": {"on_each_member's_sign": {"agree": 2, "disagree": 0}, "on_each_pair's_order": {"agree": 1, "disagree": 0}, "mean_difference": 0.105, "mean_absolute_difference_as_percent_of_the_mean_size": 15.8, "mean_absolute_difference_in_changes_between_members_as_percent_of_their_mean_size": 13.0}, "RPBE against rev-vdW-DF2": {"on_each_member's_sign": {"agree": 2, "disagree": 0}, "on_each_pair's_order": {"agree": 1, "disagree": 0}, "mean_difference": 0.31, "mean_absolute_difference_as_percent_of_the_mean_size": 46.6, "mean_absolute_difference_in_changes_between_members_as_percent_of_their_mean_size": 34.8}}}]}